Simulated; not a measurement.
{"formula": "Cs2UCl4F2", "space_group": "P-1", "property": "effective masses", "method": {"name": "r²SCAN+U without spin–orbit coupling or phonons, as the bare bands' conductivity masses, averaged over each edge's carriers at 300 K", "program": "The DFT code and BoltzTraP2 26.3.1"}, "notes": ["A carrier's mass is the harmonic mean over directions.", "The distance to the next band is the least at one k-point, among the states within 0.1 eV of the edge.", "A density-of-states mass is that of one band with both spins which would hold as many carriers.", "The moments are held in their order, which a real crystal may have lost at 300 K. Another order, even of nearly the same energy, can halve or double a heavy mass.", "Values are capped at 50 mₑ. A heavier mass is only rough, and the interpolation's noise can make it far too light.", "These masses can depend strongly on the U, and with the same U two codes differed by a quarter in one of our tests. Real carriers in such a crystal may hop as small polarons, which are left out.", "In reality an actinide's 5f bands are much changed by spin–orbit coupling and by correlation, which are left out, so the figures for any edge that is made of them are only a rough guide.", "Coordinates of k are in the reciprocal axes of the conventional cell.", "The remaining notes are on the crystal's structure and ground state.", "The ground state's moments on uranium are the spins alone, without the orbital moments that spin–orbit coupling brings. The real moments on uranium, and their order, may be quite different, or they may vanish.", "An order of f orbitals can distort a crystal far more here than it really does.", "In our tests on UO₂, CeO₂ and CeF₃, the gap in r²SCAN+U was about 1 to 3 eV too narrow (against the measured gaps in Chen and Kaltsoyannis, J. Phys. Chem. C 126, 11426, 2022; Lukens et al., Chemical Science, 2023; and Itoh et al., Journal of Luminescence, 2009).", "With spin–orbit coupling a gap in r²SCAN+U is usually too narrow, so it needn't be nearer the real one than the gap without.", "r²SCAN+U can choose the wrong magnetic order, or give one to a crystal that really has none."], "caution": "Some of these results are doubtful; see the notes after them.", "structure": {"cell": {"a": 5.884, "b": 7.204, "c": 7.21, "alpha": 65.5, "beta": 82.41, "gamma": 81.15}, "sites": [["Cs", "2i", 0.321, 0.345, 0.3242], ["U", "1a", 0, 0, 0], ["Cl", "2i", 0.1982, 0.8562, 0.3562], ["Cl", "2i", 0.2111, 0.3453, 0.8438], ["F", "2i", 0.2676, 0.8376, 0.8892]], "relaxed_in": "r²SCAN+U (U = 1 eV on uranium)", "starting_structure": "a calculated one, made by putting other elements into a structure from the Materials Project or the Crystallography Open Database and relaxing it with the learned potential PET-OMat"}, "values": {"electron_mass_mₑ": "over 50", "electron_masses_by_direction_mₑ": {"at 14° from [01−1]": "over 50", "at 19° from b": "over 50", "at 4° from the normal to the bc plane": "over 50"}, "electron_density_of_states_mass_mₑ": 26, "effective_density_of_conduction_states_at_300_K_per_cm3": 3.3e+21, "conduction_bottom_at": "zone-boundary point k = (0, 0.5, 0.5)", "distance_to_the_next_conduction_band_of_its_spin_eV": 0.0, "distance_to_the_conduction_bottom_of_the_other_spin_eV": 0.66, "hole_mass_mₑ": "over 50", "hole_masses_by_direction_mₑ": {"at 7° from a": 43, "at 9° from the normal to the ab plane": "over 50", "at 10° from b": "over 50"}, "hole_density_of_states_mass_mₑ": 13, "effective_density_of_valence_states_at_300_K_per_cm3": 1.2e+21, "valence_top_at": "zone-boundary point k = (0.5, 0, 0)", "distance_to_the_next_valence_band_of_its_spin_eV": 0.13, "distance_to_the_valence_top_of_the_other_spin_eV": 1.82}, "ground_state": {"method": "r²SCAN+U", "program": "dft", "energy_above_hull_meV_per_atom": 10, "magnetic_order": "ferromagnetic", "kind_of_order_is_decided_in_this_method": false}, "notes_on_the_results": {"notes": ["Electrons, whose edge lies at the zone-boundary point k = (0, 0.5, 0.5): 110 mₑ at 14° from [01−1], 160 at 19° from b and 460 at 4° from the normal to the bc plane, with a harmonic mean of 170. Their density-of-states mass, that of one band with both spins which would hold as many carriers as all their valleys do, is 26.1 mₑ. Two bands of one spin meet at the edge, to within 5 meV. The other spin's edge lies about 0.66 eV higher.", "Holes, whose edge lies at the zone-boundary point k = (0.5, 0, 0): 43.0 mₑ at 7° from a, 80 at 9° from the normal to the ab plane and 200 at 10° from b, with a harmonic mean of 74. Their density-of-states mass, that of one band with both spins which would hold as many carriers as all their valleys do, is 12.9 mₑ. At the edge's own wavevector, the next band of its spin lies 0.18 eV lower. Among the states within 0.1 eV of the edge, that vertical distance falls to about 0.13 eV. The other spin's edge lies about 1.82 eV lower.", "The remaining notes are on the crystal's structure and ground state.", "The crystal's relaxation began in space group C2/m with 9 atoms in the primitive cell, and didn't keep that symmetry.", "The magnetic order is undecided, since the lowest states are too close to rank with confidence."], "on_the_method": {"known_error": "We have no test on magnets or on bands as narrow as its electrons' and holes', whose masses depend strongly on the functional and the U, and whose real carriers often hop as small polarons."}}, "run_times": {"this_property": ["r²SCAN+U single point with band energies, 4 runs (9 atoms, 168 k-points, spin-polarised): from 37 s (bands at 320 k-points) to 58 s (bands at 110 k-points) on 16 vCPUs, summing to 3.2 min.", "BoltzTraP2, band interpolation and Boltzmann transport (9 atoms, 5 bands, 110 irreducible k-points): 5 s on 4 vCPUs (Intel Xeon).", "Together these used 51 vCPU-minutes."]}}